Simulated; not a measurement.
{"formula": "NaCuNpSe3", "space_group": "Cmcm", "property": "altermagnetism and spin splitting", "method": {"name": "r²SCAN", "program": "dft", "known_error": "Its classing of a given order agreed with a second analysis for all 137 antiferromagnets in our tests, so it is as sure as the calculated order and structure."}, "notes": ["These values belong to the calculated collinear order, which may well not be the real one, and another order would have others.", "The values leave out spin–orbit coupling.", "The remaining notes are on the crystal's structure and ground state.", "A partly filled 5f shell has several states in r²SCAN, and a calculation can end in one that is up to 0.1 eV per atom above the lowest, with another gap and another ranking of the magnetic orders.", "The moments on neptunium are the spins alone, without the orbital moment, which opposes the spin and is usually as large or larger. The real moments on neptunium, and their order, may be quite different, or they may vanish.", "r²SCAN puts the filled 5f levels of neptunium too high and the empty ones too low, so the real gap may be much wider than r²SCAN's.", "With spin–orbit coupling a gap in r²SCAN is usually too narrow, so it needn't be nearer the real one than the gap without.", "r²SCAN can choose the wrong magnetic order, or give one to a crystal that really has none."], "caution": "Some of these results are doubtful; see the notes after them.", "structure": {"cell": {"a": 4.065, "b": 13.426, "c": 10.684}, "sites": [["Na", "4c", 0, 0.2467, 0.25], ["Cu", "4c", 0, 0.5266, 0.25], ["Np", "4a", 0, 0, 0], ["Se", "4c", 0, 0.9211, 0.25], ["Se", "8f", 0, 0.3646, 0.5709]], "relaxed_in": "r²SCAN", "starting_structure": "a calculated one from the Alexandria database"}, "values": {"is_altermagnet": false, "largest_spin_moment_within_a_sphere_μB": 3.11, "best_other_order_less_best_altermagnet_meV_per_magnetic_atom": -0.2}, "ground_state": {"method": "r²SCAN", "program": "dft", "energy_above_hull_meV_per_atom": 0, "magnetic_order": "antiferromagnetic"}, "notes_on_the_results": {"notes": ["In the calculated order, spins are parallel out to 4.06 Å, and opposed in all of the Np–Np pairs at 5.34 Å and in all at 6.71 Å. The real crystal's pattern can be another.", "It isn't an altermagnet, since a translation takes one spin's atoms to the other's, which makes the two spins' bands the same at every k-point. Of the orders that were searched, the best altermagnet lies within 1 meV per Np of it, which is too close to rank. That compares the best order of each sort on the structure and k-points of the search's rougher runs, and so leaves out what each gains by relaxing.", "The remaining notes are on the crystal's structure and ground state.", "The ground state's band edges weren't searched for again with spin–orbit coupling, so its gap with that may be too wide."]}}